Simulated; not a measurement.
{"formula": "C24H19NO5S", "space_group": "P1", "property": "electric field gradients and quadrupole couplings", "method": {"name": "r²SCAN+rVV10", "program": "dft", "known_error": "In our tests on 74 crystals, 83 quadrupole couplings of various elements lay typically 10% from the measured ones, and within 25% four times in five, though small ones can be far off."}, "notes": ["The gradients are for atoms at rest. Vzz is the tensor's principal value of largest size. A coupling is the size of eQVzz/h, for the isotope's tabulated quadrupole moment Q (Stone, IAEA, INDC(NDS)-0833, 2021). A site's number counts its element's sites in the structure's order.", "Our tests had no ²H, and no ¹⁴N in a molecule. Where water or a CH₃, NH₃ or NH₄ group turns, a measured coupling is an average, and can be far smaller.", "The remaining notes are on the crystal's structure and ground state.", "In a crystal of molecules, the gap in r²SCAN+rVV10 was typically 35 to 45% narrower than by G₀W₀ in our tests."], "caution": "Some of these results are doubtful; see the notes after them.", "structure": {"cell": {"a": 5.606, "b": 8.32, "c": 10.769, "alpha": 82.67, "beta": 80.82, "gamma": 75.78}, "sites": [["C", "1a", 0, 0, 0], ["C", "1a", 0.0187, 0.5561, 0.0834], ["C", "1a", 0.0308, 0.9019, 0.7955], ["C", "1a", 0.25, 0.9215, 0.0073], ["C", "1a", 0.2777, 0.8218, 0.8024], ["C", "1a", 0.2939, 0.0551, 0.1934], ["C", "1a", 0.3248, 0.2534, 0.7833], ["C", "1a", 0.3738, 0.9363, 0.1124], ["C", "1a", 0.3857, 0.8291, 0.9083], ["C", "1a", 0.4232, 0.0663, 0.2979], ["C", "1a", 0.4209, 0.1991, 0.6663], ["C", "1a", 0.6196, 0.2698, 0.6091], ["C", "1a", 0.6629, 0.4721, 0.2746], ["C", "1a", 0.6724, 0.3771, 0.6835], ["C", "1a", 0.6759, 0.426, 0.1536], ["C", "1a", 0.7583, 0.9406, 0.4109], ["C", "1a", 0.8088, 0.6108, 0.4332], ["C", "1a", 0.8286, 0.5602, 0.301], ["C", "1a", 0.8468, 0.4838, 0.6548], ["C", "1a", 0.8531, 0.4687, 0.0574], ["C", "1a", 0.8924, 0.7661, 0.439], ["C", "1a", 0.8921, 0.9896, 0.8951], ["C", "1a", 0.9845, 0.4886, 0.52], ["C", "1a", 1.0077, 0.6005, 0.2047], ["H", "1a", 0.0535, 0.3662, 0.4849], ["H", "1a", 0.1364, 0.6702, 0.2234], ["H", "1a", 0.1539, 0.5928, 0.0086], ["H", "1a", 0.1271, 0.1528, 0.185], ["H", "1a", 0.1726, 0.2184, 0.8469], ["H", "1a", 0.3847, 0.7531, 0.7251], ["H", "1a", 0.3462, 0.1146, 0.6236], ["H", "1a", 0.548, 0.8461, 0.1231], ["H", "1a", 0.5778, 0.7649, 0.9138], ["H", "1a", 0.5201, 0.442, 0.3482], ["H", "1a", 0.5428, 0.3603, 0.134], ["H", "1a", 0.6162, 0.9807, 0.4899], ["H", "1a", 0.6161, 0.6241, 0.477], ["H", "1a", 0.7172, 0.2465, 0.5158], ["H", "1a", 0.6986, 0.0491, 0.8906], ["H", "1a", 0.8877, 1.0229, 0.3943], ["H", "1a", 0.8588, 0.4386, 0.9617], ["H", "1a", 0.8894, 0.0668, 0.0776], ["H", "1a", 0.9456, 0.8933, 0.714], ["O", "1a", 0.1937, 0.5587, 0.5154], ["O", "1a", 0.2404, 0.8247, 0.4986], ["O", "1a", 0.3492, 0.1698, 0.3741], ["O", "1a", 0.6388, 0.9495, 0.3017], ["O", "1a", 0.8714, 0.5761, 0.7291], ["N", "1a", 0.1045, 0.7359, 0.4819], ["S", "1a", 0.4727, 0.3904, 0.8236]], "relaxed_in": "r²SCAN+rVV10", "starting_structure": "a measured one from the Crystallography Open Database"}, "values": {"sites": {"C1": {"Vzz_1e21_V_per_m2": 2.94, "asymmetry": 0.18}, "C2": {"Vzz_1e21_V_per_m2": 3.2, "asymmetry": 0.04}, "C3": {"Vzz_1e21_V_per_m2": 3.45, "asymmetry": 0.06}, "C4": {"Vzz_1e21_V_per_m2": 2.53, "asymmetry": 0.38}, "C5": {"Vzz_1e21_V_per_m2": 3.23, "asymmetry": 0.04}, "C6": {"Vzz_1e21_V_per_m2": 1.8, "asymmetry": 0.92}, "C7": {"Vzz_1e21_V_per_m2": -2.63, "asymmetry": 0.36}, "C8": {"Vzz_1e21_V_per_m2": 4.25, "asymmetry": 0.22}, "C9": {"Vzz_1e21_V_per_m2": 3.23, "asymmetry": 0.15}, "C10": {"Vzz_1e21_V_per_m2": -3.61, "asymmetry": 0.75}, "C11": {"Vzz_1e21_V_per_m2": 2.19, "asymmetry": 0.23}, "C12": {"Vzz_1e21_V_per_m2": 2.79, "asymmetry": 0.11}, "C13": {"Vzz_1e21_V_per_m2": 2.97, "asymmetry": 0.09}, "C14": {"Vzz_1e21_V_per_m2": -1.94, "asymmetry": 0.78}, "C15": {"Vzz_1e21_V_per_m2": 3.03, "asymmetry": 0.15}, "C16": {"Vzz_1e21_V_per_m2": 4.13, "asymmetry": 0.43}, "C17": {"Vzz_1e21_V_per_m2": -1.47, "asymmetry": 0.84}, "C18": {"Vzz_1e21_V_per_m2": 2.46, "asymmetry": 0.7}, "C19": {"Vzz_1e21_V_per_m2": 4.4, "asymmetry": 0.08}, "C20": {"Vzz_1e21_V_per_m2": 3.05, "asymmetry": 0.1}, "C21": {"Vzz_1e21_V_per_m2": 1.61, "asymmetry": 0.44}, "C22": {"Vzz_1e21_V_per_m2": 3.17, "asymmetry": 0.05}, "C23": {"Vzz_1e21_V_per_m2": 3.85, "asymmetry": 0.4}, "C24": {"Vzz_1e21_V_per_m2": 2.85, "asymmetry": 0.16}, "H1": {"Vzz_1e21_V_per_m2": 2.59, "asymmetry": 0.07, "isotope": "2H", "quadrupole_coupling_size_MHz": 0.179, "highest_NQR_line_MHz": 0.137}, "H2": {"Vzz_1e21_V_per_m2": 2.86, "asymmetry": 0.07, "isotope": "2H", "quadrupole_coupling_size_MHz": 0.198, "highest_NQR_line_MHz": 0.152}, "H3": {"Vzz_1e21_V_per_m2": 2.86, "asymmetry": 0.06, "isotope": "2H", "quadrupole_coupling_size_MHz": 0.198, "highest_NQR_line_MHz": 0.151}, "H4": {"Vzz_1e21_V_per_m2": 2.82, "asymmetry": 0.08, "isotope": "2H", "quadrupole_coupling_size_MHz": 0.195, "highest_NQR_line_MHz": 0.15}, "H5": {"Vzz_1e21_V_per_m2": 2.89, "asymmetry": 0.06, "isotope": "2H", "quadrupole_coupling_size_MHz": 0.2, "highest_NQR_line_MHz": 0.153}, "H6": {"Vzz_1e21_V_per_m2": 2.89, "asymmetry": 0.04, "isotope": "2H", "quadrupole_coupling_size_MHz": 0.2, "highest_NQR_line_MHz": 0.152}, "H7": {"Vzz_1e21_V_per_m2": 2.89, "asymmetry": 0.06, "isotope": "2H", "quadrupole_coupling_size_MHz": 0.2, "highest_NQR_line_MHz": 0.153}, "H8": {"Vzz_1e21_V_per_m2": 2.73, "asymmetry": 0.04, "isotope": "2H", "quadrupole_coupling_size_MHz": 0.189, "highest_NQR_line_MHz": 0.144}, "H9": {"Vzz_1e21_V_per_m2": 2.81, "asymmetry": 0.05, "isotope": "2H", "quadrupole_coupling_size_MHz": 0.194, "highest_NQR_line_MHz": 0.148}, "H10": {"Vzz_1e21_V_per_m2": 2.81, "asymmetry": 0.06, "isotope": "2H", "quadrupole_coupling_size_MHz": 0.194, "highest_NQR_line_MHz": 0.149}, "H11": {"Vzz_1e21_V_per_m2": 2.87, "asymmetry": 0.05, "isotope": "2H", "quadrupole_coupling_size_MHz": 0.198, "highest_NQR_line_MHz": 0.151}, "H12": {"Vzz_1e21_V_per_m2": 2.66, "asymmetry": 0.07, "isotope": "2H", "quadrupole_coupling_size_MHz": 0.184, "highest_NQR_line_MHz": 0.141}, "H13": {"Vzz_1e21_V_per_m2": 2.59, "asymmetry": 0.03, "isotope": "2H", "quadrupole_coupling_size_MHz": 0.179, "highest_NQR_line_MHz": 0.136}, "H14": {"Vzz_1e21_V_per_m2": 2.92, "asymmetry": 0.06, "isotope": "2H", "quadrupole_coupling_size_MHz": 0.202, "highest_NQR_line_MHz": 0.154}, "H15": {"Vzz_1e21_V_per_m2": 2.88, "asymmetry": 0.05, "isotope": "2H", "quadrupole_coupling_size_MHz": 0.199, "highest_NQR_line_MHz": 0.152}, "H16": {"Vzz_1e21_V_per_m2": 2.62, "asymmetry": 0.06, "isotope": "2H", "quadrupole_coupling_size_MHz": 0.181, "highest_NQR_line_MHz": 0.139}, "H17": {"Vzz_1e21_V_per_m2": 2.86, "asymmetry": 0.06, "isotope": "2H", "quadrupole_coupling_size_MHz": 0.198, "highest_NQR_line_MHz": 0.151}, "H18": {"Vzz_1e21_V_per_m2": 2.88, "asymmetry": 0.07, "isotope": "2H", "quadrupole_coupling_size_MHz": 0.199, "highest_NQR_line_MHz": 0.153}, "H19": {"Vzz_1e21_V_per_m2": 2.92, "asymmetry": 0.05, "isotope": "2H", "quadrupole_coupling_size_MHz": 0.202, "highest_NQR_line_MHz": 0.154}, "O1": {"Vzz_1e21_V_per_m2": -22.2, "asymmetry": 0.92, "isotope": "17O", "quadrupole_coupling_size_MHz": 13.8, "highest_NQR_line_MHz": 3.69}, "O2": {"Vzz_1e21_V_per_m2": 22.1, "asymmetry": 0.32, "isotope": "17O", "quadrupole_coupling_size_MHz": 13.7, "highest_NQR_line_MHz": 4.02}, "O3": {"Vzz_1e21_V_per_m2": -14.5, "asymmetry": 0.07, "isotope": "17O", "quadrupole_coupling_size_MHz": 8.99, "highest_NQR_line_MHz": 2.69}, "O4": {"Vzz_1e21_V_per_m2": 16.6, "asymmetry": 0.47, "isotope": "17O", "quadrupole_coupling_size_MHz": 10.3, "highest_NQR_line_MHz": 2.97}, "O5": {"Vzz_1e21_V_per_m2": -17.2, "asymmetry": 0.21, "isotope": "17O", "quadrupole_coupling_size_MHz": 10.7, "highest_NQR_line_MHz": 3.18}, "N": {"Vzz_1e21_V_per_m2": 5.99, "asymmetry": 0.65, "Vzz_axis": "at 55° to its shortest bond (to O)", "isotope": "14N", "quadrupole_coupling_size_MHz": 2.96, "highest_NQR_line_MHz": 2.7}, "S": {"Vzz_1e21_V_per_m2": 15.6, "asymmetry": 0.4, "isotope": "33S", "quadrupole_coupling_size_MHz": 26.2, "highest_NQR_line_MHz": 13.4}}}, "ground_state": {"method": "r²SCAN+rVV10", "program": "dft", "energy_above_hull_meV_per_atom": 296, "magnetic_order": "none"}, "notes_on_the_results": {"notes": ["By Löwdin's projections, N's p orbital along the axis of Vzz holds 0.97 electrons, and the two across it 1.20 each on average. These counts move charge from anions to cations, so they compare only between sites with like neighbours, and to about 0.03 electron. In our tests such counts followed large changes of a gradient, but not always those of about 10%.", "Where the asymmetry is near 1, Vzz's sign and axis say little.", "The remaining notes are on the crystal's structure and ground state.", "Its volume ends 7% smaller than in the measured structure from which it began. The calculation leaves out thermal and zero-point expansion."]}, "run_times": {"this_property": ["r²SCAN+rVV10 single point with electric field gradients (50 atoms, 96 k-points): 41 s on 16 vCPUs (AMD EPYC).", "r²SCAN+rVV10 single point (50 atoms, 96 k-points): 45 s on 16 vCPUs (AMD EPYC).", "Together these used 23 vCPU-minutes."]}}